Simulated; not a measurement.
{"formula": "PdGeTe3", "space_group": "C2/m", "property": "effective masses", "method": {"name": "r²SCAN+rVV10 without spin–orbit coupling or phonons, as the bare bands' conductivity masses, averaged over each edge's carriers at 300 K", "program": "The DFT code and BoltzTraP2 26.3.1"}, "notes": ["A carrier's mass is the harmonic mean over directions.", "The distance to the next band is the least at one k-point, among the states within 0.1 eV of the edge.", "Spin–orbit coupling on its heavy atoms can change the masses markedly.", "Coordinates of k are in the reciprocal axes of the conventional cell.", "The remaining notes are on the crystal's structure and ground state.", "Without spin–orbit coupling, a narrow gap in r²SCAN+rVV10 of a compound of Sb, Te, Hg or Tl can be too wide as well as too narrow."], "caution": "Some of these results are doubtful; see the notes after them.", "structure": {"cell": {"a": 15.896, "b": 3.938, "c": 9.959, "beta": 104.41}, "sites": [["Pd", "4i", 0.1203, 0, 0.4692], ["Ge", "4i", 0.4112, 0, 0.1941], ["Te", "4i", 0.1322, 0, 0.979], ["Te", "4i", 0.3097, 0, 0.3639], ["Te", "4i", 0.4207, 0, 0.7083]], "relaxed_in": "r²SCAN+rVV10", "starting_structure": "a calculated one from the Open Quantum Materials Database"}, "values": {"electron_mass_mₑ": 0.33, "electron_masses_by_direction_mₑ": {"at 2° from c": 0.22, "along b": 0.32, "at 2° from the normal to the bc plane": 0.71}, "electron_density_of_states_mass_mₑ": 0.49, "effective_density_of_conduction_states_at_300_K_per_cm3": 8.7e+18, "conduction_bottom_at": "near k = (0.15, 0, 0.48)", "distance_to_the_next_conduction_band_eV": 0.97, "hole_mass_mₑ": 0.85, "hole_masses_by_direction_mₑ": {"at 8° from [101]": 0.44, "at 18° from [10−1]": 1.3, "along b": 2.0}, "hole_density_of_states_mass_mₑ": 1.3, "effective_density_of_valence_states_at_300_K_per_cm3": 3.9e+19, "valence_top_at": "near k = (0.15, 0, 0.39)", "distance_to_the_next_valence_band_eV": 0.39}, "ground_state": {"method": "r²SCAN+rVV10", "program": "dft", "energy_above_hull_meV_per_atom": 82, "magnetic_order": "none"}, "notes_on_the_results": {"notes": ["With spin–orbit coupling the valence top is at Γ, so the holes' masses may differ from these.", "The gap of these bands, 0.28 eV, is well under HSE06's with spin–orbit coupling, 0.53, so a light band's mass is probably too light."], "on_the_method": {"known_error": "These bands' gap is far from HSE06's, which our tests don't cover, and a light band's mass can then be off by a factor of two or more."}}, "run_times": {"this_property": ["r²SCAN+rVV10 single point with band energies, 6 runs (10 atoms, 96 k-points): from 7 s (bands at 60 k-points) to 28 s (bands at 270 k-points) on 16 vCPUs, summing to 2.0 min.", "r²SCAN+rVV10 single point with band energies (10 atoms, 96 k-points, bands at 2 k-points): 24 s on 4 vCPUs (Intel Xeon).", "BoltzTraP2, band interpolation and Boltzmann transport (10 atoms, 5 bands, 676 irreducible k-points): 41 s on 4 vCPUs (AMD EPYC).", "Together these used 37 vCPU-minutes."]}}